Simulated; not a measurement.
{"formula": "YHgPb2", "space_group": "P4/mmm", "property": "relaxed structure and formation energy", "method": {"name": "r²SCAN", "program": "our DFT code", "known_error": "On alloys and other crystals with few anions or none in our tests, it missed measured formation enthalpies by 0.05 eV per atom and volumes by 1.5% on average. Its competing phases and elements may have used any of our builds. Put on one zero, their energies agreed within 0.13 meV per atom in nine of ten, but about one magnetic run in fifty ended in another state."}, "notes": ["A learned potential took the relaxation's first steps, and DFT finished it. No distortion of lower symmetry was looked for, except any that an order of spins or orbitals brings, so the crystal may be unstable against one.", "The values with spin–orbit coupling rest on a further run, with no atom moved. All the others leave it out. In our tests on six compounds, our DFT code and VASP differed by 0.01 eV per atom on average in the coupling's effect on the formation energy.", "The hull is built from a list of measured and predicted phases of these elements, in the same method. Most of those were relaxed by a learned potential and then loosely by DFT, which in a few left the potential's cell as it was.", "In our tests the cohesive energies of 22 transition metals missed by 0.4 eV per atom on average, and a compound carries its elements' errors in proportion.", "Without spin–orbit coupling, which lowers free atoms of Tl, Pb, Bi and Po, the cohesive energy is too high.", "The states at the Fermi level are averaged over about 0.1 eV.", "Our list of phases has no other structure of this formula, so none was compared."], "structure": {"cell": {"a": 4.827, "c": 4.575}, "sites": [["Y", "1a", 0, 0, 0], ["Hg", "1c", 0.5, 0.5, 0], ["Pb", "2e", 0, 0.5, 0.5]], "relaxed_in": "r²SCAN", "before_relaxation": {"source": "a calculated one from the Alexandria database", "space_group": "P4/mmm", "cell": {"a": 4.836, "c": 4.641}, "sites": [["Y", "1a", 0, 0, 0], ["Hg", "1c", 0.5, 0.5, 0], ["Pb", "2e", 0, 0.5, 0.5]]}}, "values": {"formation_energy_eV_per_atom": -0.396, "energy_above_hull_meV_per_atom": 5, "cohesive_energy_eV_per_atom": 2.95, "band_gap_eV": 0.0, "states_at_fermi_level_per_eV_per_atom": 0.49, "unenhanced_sommerfeld_coefficient_mJ_per_K2_per_mol_of_atoms": 1.16, "density_g_per_cm3": 10.96, "volume_Å3_per_atom": 26.65, "magnetic_order": "none", "formation_energy_with_spin_orbit_eV_per_atom": -0.425, "band_gap_with_spin_orbit_eV": 0.0, "states_at_fermi_level_with_spin_orbit_per_eV_per_atom": 0.53, "dimensions_of_bonding": 3, "is_polar": false, "nearest_neighbours_Å": {"Hg–Pb": 3.33, "Y–Pb": 3.33}, "neighbours": {"Y": "8 Pb at 3.33 Å and 4 Hg at 3.41 Å [cuboctahedron]", "Hg": "8 Pb at 3.33 Å and 4 Y at 3.41 Å", "Pb": "4 Y at 3.33 Å, 4 Hg at 3.33 Å and 4 Pb at 3.41 Å [cuboctahedron]"}, "lowest_mixture_of_other_formulas": [{"formula": "YHg2Pb", "space_group": "P4/mmm", "share_of_atoms": 0.5, "formation_energy_eV_per_atom": -0.418, "structure_is_from": "Alexandria"}, {"formula": "YPb2", "space_group": "Cmcm", "share_of_atoms": 0.375, "formation_energy_eV_per_atom": -0.511, "structure_is_from": "the Materials Project"}, {"formula": "Pb", "share_of_atoms": 0.125}], "energy_above_that_mixture_meV_per_atom": 5}, "notes_on_the_results": {"notes": ["The formation energy is relative to hcp Y (ferromagnetic in r²SCAN, unlike the real metal; the moments lower that metal by about 40 meV per Y atom), solid Hg and fcc Pb.", "The relaxed crystal is itself among the listed phases, one from Alexandria.", "No lower state came from starting with parallel or opposed spins."]}, "run_times": {"relaxation_and_ground_state": ["The learned potential PET-MAD, first guess at the structure, which DFT may not use (4 atoms): 12 s on 4 vCPUs (AMD EPYC).", "Our DFT code, r²SCAN single point, 9 runs: from 3 s (4 atoms, 5×5×5 k-mesh, spin-polarised) to 13 s (8 atoms, 144 k-points, spin-polarised, light settings) on 4 vCPUs, summing to 55 s.", "Our DFT code, r²SCAN relaxation, 2 runs (4 atoms, 4 steps): 10 s (360 k-points) and 28 s (1,960 k-points) on 4 vCPUs (Intel Xeon).", "Our DFT code, r²SCAN single point with band energies (4 atoms, 384 k-points, bands at 207 k-points): 6 s on 4 vCPUs (AMD EPYC 9R45).", "Our DFT code, r²SCAN single point with density of states (4 atoms, 1,372 k-points): 8 s on 4 vCPUs (AMD EPYC 9R45).", "Our DFT code, r²SCAN+SOC single point with density of states (4 atoms, 1,372 k-points): 21 s on 4 vCPUs (AMD EPYC 9R45).", "Together these used 9.3 vCPU-minutes."]}}